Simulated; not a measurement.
{"formula": "NaInO2", "space_group": "R-3m", "property": "relaxed structure and ground state", "method": {"name": "PBE+D3", "program": "dft", "in_general": "The crystal is relaxed with density functional theory in a plane-wave PAW code, using PBE+D3, with spin. That is PBE, a GGA functional, with the D3(BJ) correction for dispersion forces. DFT starts from a learned potential's guess (PET-MAD or PET-OMat) where that lies near the starting structure, and from the starting structure too where the guess goes far. A few collinear magnetic orders are tried wherever a moment survives, and the relaxation keeps the starting symmetry unless such an order lowers it. All this is at 0 K, for perfectly ordered crystals, without zero-point energy, spin–orbit coupling or a Hubbard U."}, "values": {"volume_Å3_per_atom": 12.5, "density_g_per_cm3": 5.64, "formation_energy_eV_per_atom": -1.724, "band_gap_eV": 2.05, "least_direct_gap_eV": 2.13, "magnetic_order": "none"}, "structure": {"cell": {"a": 3.256, "c": 16.343}, "sites": [["Na", "3a", 0, 0, 0], ["In", "3b", 0, 0, 0.5], ["O", "6c", 0, 0, 0.239]], "relaxed_in": "PBE+D3", "starting_structure": "a calculated one from the Materials Project", "before_relaxation": {"space_group": "R-3m", "cell": {"a": 3.246, "c": 16.278}, "sites": [["Na", "3a", 0, 0, 0], ["In", "3b", 0, 0, 0.5], ["O", "6c", 0, 0, 0.2384]]}}, "notes_on_the_results": {"notes": ["Relaxed NaInO₂: space group R-3m, 4 atoms in the primitive cell, 12.50 Å³ per atom, 5.64 g/cm³", "Neighbours: Na has 6 O at 2.43 Å [NaO₆ octahedron, angles 84 to 96°]. In has 6 O at 2.22 Å [InO₆ octahedron, angles 86 to 94°]. O has 3 In at 2.22 Å and 3 Na at 2.43 Å. The shortest Na–Na distance is 3.26 Å, In–In 3.26 Å and Na–In 3.31 Å.", "Formation energy: −1.724 eV per atom, from bcc Na (space group Im-3m), fcc In (space group Fm-3m, not its usual form) and O₂ molecules.", "Magnetism: no moments survive from a start with parallel spins.", "Band gap (PBE+D3): 2.05 eV, indirect, from the zone-boundary point k = (0, 0, 1.5) to Γ. The least direct gap is 2.13 eV, at Γ. Here k is in the reciprocal axes of the conventional cell."]}, "run_times": {"this_calculation": ["PBE+D3 single point, 2 runs (4 atoms): 4 s (196 k-points, spin-polarised) and 4 s (864 k-points) on 4 vCPUs (AMD EPYC).", "PBE+D3 relaxation (4 atoms, 196 k-points, 6 steps): 5 s on 4 vCPUs (AMD EPYC).", "PBE+D3 single point with band energies, 2 runs (4 atoms, 196 k-points): 3 s (bands at 150 k-points) and 3 s (bands at 18 k-points) on 4 vCPUs (AMD EPYC).", "s-dftd3, D3 dispersion energies at several volumes (4 atoms): 1 s on 4 vCPUs (AMD EPYC).", "Together these used 80 vCPU-seconds."]}}